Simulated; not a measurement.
{"formula": "Sc7Hf", "space_group": "Immm", "property": "relaxed structure and formation energy", "method": {"name": "r²SCAN", "program": "dft", "known_error": "On alloys and other crystals with few anions or none in our tests, it missed measured formation enthalpies by 0.05 eV per atom and volumes by 1.5% on average. Its competing phases and elements may have used any of our builds. Put on one zero, their energies agreed within 0.13 meV per atom in nine of ten, but about one magnetic run in fifty ended in another state."}, "notes": ["A learned potential took the relaxation's first steps, and DFT finished it. No distortion of lower symmetry was looked for, except any that an order of spins or orbitals brings, so the crystal may be unstable against one.", "The values with spin–orbit coupling rest on a further run, with no atom moved and the spins started along c. All the others leave it out.", "The hull is built from a list of measured and predicted phases of these elements, in the same method. Most of those were relaxed by a learned potential and then loosely by DFT, which in a few left the potential's cell as it was.", "In our tests the cohesive energies of 22 transition metals missed by 0.4 eV per atom on average, and a compound carries its elements' errors in proportion.", "The states at the Fermi level are averaged over about 0.1 eV.", "A label such as Sc1 counts that element's sites, in the structure's order.", "The formation energy is relative to hcp Sc (ferromagnetic in r²SCAN, unlike the real metal; the moments lower that metal by about 40 meV per Sc atom) and hcp Hf.", "Our list of phases has no other structure of this formula, so none was compared.", "r²SCAN can give a metal moments that are too large, or that the real one lacks, and can choose the wrong order."], "values": {"formation_energy_eV_per_atom": 0.078, "energy_above_hull_meV_per_atom": 79, "cohesive_energy_eV_per_atom": 4.24, "band_gap_eV": 0.0, "states_at_fermi_level_per_eV_per_atom": 1.11, "unenhanced_sommerfeld_coefficient_mJ_per_K2_per_mol_of_atoms": 2.63, "density_g_per_cm3": 4.22, "volume_Å3_per_atom": 24.27, "magnetic_order": "antiferromagnetic", "kind_of_order_is_decided_in_this_method": true, "net_moment_μB_per_formula_unit": 0.0, "formation_energy_with_spin_orbit_eV_per_atom": 0.077, "band_gap_with_spin_orbit_eV": 0.0, "states_at_fermi_level_with_spin_orbit_per_eV_per_atom": 1.13, "dimensions_of_bonding": 3, "is_polar": false, "nearest_neighbours_Å": {"Sc–Sc": 2.95, "Hf–Hf": 3.18}, "neighbours": {"Sc1": "12 Sc (2 at 3.17, 2 at 3.18 and 8 at 3.28 Å) [cuboctahedron]", "Sc2": "9 Sc at 2.95 to 3.34 Å and 2 Hf at 3.27 Å", "Sc3": "10 Sc at 2.95 to 3.38 Å and 2 Hf at 3.43 Å [anticuboctahedron]", "Hf": "2 Hf at 3.18 Å and 12 Sc (4 at 3.27 and 8 at 3.43 Å)"}, "lowest_mixture_of_other_formulas": [{"formula": "Sc", "share_of_atoms": 0.85}, {"formula": "ScHf5", "space_group": "P-62m", "share_of_atoms": 0.15, "formation_energy_eV_per_atom": -0.006, "structure_is_from": "the Materials Project"}], "energy_above_that_mixture_meV_per_atom": 79}, "structure": {"cell": {"a": 3.181, "b": 10.132, "c": 12.052}, "sites": [["Sc", "2a", 0, 0, 0], ["Sc", "4i", 0, 0, 0.2634], ["Sc", "8l", 0, 0.2602, 0.3736], ["Hf", "2d", 0.5, 0, 0.5]], "relaxed_in": "r²SCAN", "before_relaxation": {"source": "a calculated one from the Alexandria database", "space_group": "Immm", "cell": {"a": 3.192, "b": 10.094, "c": 11.837}, "sites": [["Sc", "2a", 0, 0, 0], ["Sc", "4i", 0, 0, 0.2611], ["Sc", "8l", 0, 0.2601, 0.3709], ["Hf", "2d", 0.5, 0, 0.5]]}}, "run_times": {"relaxation_and_ground_state": ["The learned potential PET-MAD, first guess at the structure, which DFT may not use (8 atoms): 11 s on 4 vCPUs (Intel Xeon).", "r²SCAN single point, 24 runs (8 atoms): from 13 s (192 k-points, light settings) to 2.1 min (192 k-points, spin-polarised, light settings) on 4 vCPUs (Intel Xeon), summing to 26 min.", "r²SCAN single point, 41 runs (spin-polarised): from 7 s to 71 s (both of those: 8 atoms, 192 k-points, light settings) on 16 vCPUs, summing to 22 min.", "r²SCAN relaxation, 3 runs (spin-polarised): from 35 s (8 atoms, 192 k-points, 5 steps) to 77 s (8 atoms, 192 k-points, 2 steps) on 16 vCPUs (Intel Xeon), summing to 2.6 min.", "r²SCAN single point with band energies (16 atoms, 216 k-points, bands at 132 k-points, spin-polarised): 2.0 min on 16 vCPUs (Intel Xeon).", "r²SCAN single point with density of states (16 atoms, 81 k-points, 648-point k-mesh for the density of states, spin-polarised): 60 s on 16 vCPUs (Intel Xeon).", "r²SCAN+SOC single point with density of states (16 atoms, 81 k-points, 648-point k-mesh for the density of states): 5.5 min on 16 vCPUs (Intel Xeon).", "Together these used 11 vCPU-hours."]}}